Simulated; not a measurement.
{"material": "amorphous Ge₂₅Ga₂₂Te₅₃", "nominal_atomic_percent": {"Ga": 22.0, "Ge": 25.0, "Te": 53.0}, "how_its_cells_were_made": "A learned potential (a NEP) cooled 6 melts of about 100 atoms (starting temperature 1200 K) at 0.7 K/ps, under 0.3 GPa, and another, PET-MAD, annealed them. VASP, in r²SCAN+rVV10 without spin, then relaxed each glass's atoms and volume at 0 K. The melts were cooled under a load, which was chosen to bring six trial glasses near their measured densities. So fast a quench leaves more disorder than a real glass has, and the composition may really crystallise or unmix.", "cell": "Number 3 of 6. One cell's values scatter about the glass's.", "atoms_in_the_cell": {"Ga": 22, "Ge": 25, "Te": 53}, "structure": {"method": "A learned potential's quench, last relaxed in r²SCAN+rVV10 by our DFT code.", "cubic_cell_side_angstrom": 14.767, "positions_angstrom": {"Ga": [[13.6, 13.98, 1.65], [2.52, 10.2, 7.11], [10.1, 10.93, 1.38], [11.88, 13.06, 12.58], [1.2, 13.32, 13.6], [7.13, 11.01, 3.24], [1.56, 0.91, 14.03], [12.1, 7.87, 2.54], [7.21, 3.91, 0.28], [8.1, 5.93, 12.02], [5.43, 10.38, 8.93], [3.65, 10.11, 12.82], [9.21, 8.88, 5.11], [12.96, 14.71, 9.15], [3.87, 4.3, 5.79], [4.36, 8.27, 5.1], [14.57, 0.95, 5.25], [13.45, 2.23, 12.85], [4.26, 3.51, 9.54], [9.36, 7.15, 9.08], [2.25, 1.07, 8.26], [8.83, 2.49, 2.87]], "Ge": [[6.89, 13.09, 14.0], [3.09, 2.31, 4.54], [4.27, 6.95, 13.71], [13.07, 9.97, 13.85], [0.34, 8.64, 4.85], [12.35, 7.83, 5.97], [1.81, 4.73, 12.68], [6.06, 12.62, 11.67], [14.58, 10.14, 1.17], [1.44, 8.1, 1.17], [11.5, 4.98, 10.75], [5.81, 14.42, 2.82], [10.76, 0.54, 6.02], [0.42, 5.94, 4.44], [6.37, 4.41, 8.67], [0.69, 6.85, 8.19], [8.54, 3.4, 9.04], [4.56, 1.78, 2.63], [9.02, 1.29, 7.84], [14.56, 6.17, 12.55], [0.3, 8.31, 13.65], [9.41, 12.48, 9.57], [3.93, 1.29, 0.24], [8.36, 0.41, 14.28], [6.17, 13.97, 8.41]], "Te": [[0.67, 14.19, 9.58], [9.75, 3.61, 0.72], [5.49, 12.52, 4.53], [8.35, 14.71, 2.24], [3.73, 5.5, 11.1], [11.33, 13.21, 0.43], [2.89, 4.96, 0.29], [10.68, 8.55, 0.51], [9.69, 11.31, 4.02], [14.75, 9.5, 7.41], [13.49, 5.58, 6.74], [6.35, 3.67, 2.78], [4.65, 13.44, 0.67], [14.09, 1.63, 0.62], [12.58, 4.67, 13.42], [6.78, 8.48, 3.98], [11.67, 12.58, 8.31], [1.14, 2.34, 11.79], [2.6, 10.2, 4.43], [13.03, 13.93, 4.18], [10.32, 9.05, 7.54], [6.82, 6.76, 9.84], [7.68, 11.39, 7.87], [6.1, 1.99, 13.56], [14.22, 11.92, 12.16], [4.3, 0.95, 9.95], [1.81, 8.83, 11.55], [8.97, 3.47, 11.66], [8.26, 14.76, 10.1], [10.38, 2.92, 4.83], [2.18, 3.78, 7.87], [6.95, 6.43, 14.34], [12.92, 1.79, 7.24], [0.69, 2.9, 3.7], [4.2, 8.2, 7.74], [10.32, 7.34, 11.57], [3.31, 12.61, 12.13], [9.8, 11.52, 11.97], [13.89, 6.1, 2.01], [3.92, 9.31, 0.54], [10.48, 6.73, 4.29], [6.03, 9.89, 11.51], [13.64, 6.93, 10.21], [10.22, 5.02, 7.93], [13.24, 10.09, 3.52], [3.34, 6.15, 3.96], [7.52, 10.87, 0.58], [2.36, 0.07, 5.78], [3.62, 12.17, 8.35], [6.85, 0.93, 6.43], [1.02, 12.5, 1.36], [11.72, 0.77, 11.44], [6.34, 5.01, 6.2]]}}, "density": {"method": "The volume that VASP's r²SCAN+rVV10 gave after the learned potential's quench.", "known_error": "It was about 4% under the measured density in 32 chalcogenide glasses and films.", "g_per_cm3": 5.22}, "thermal_conductivity": {"method": "Calculated by the harmonic theory of Allen and Feldman, in r²SCAN+rVV10 without spin, by our plane-wave PAW DFT code. That relaxed the cell's atoms again at its volume, to 0.003 eV/Å, and found its force constants by perturbation theory, at 420 eV and Γ. They were interpolated to 4×4×4 wavevectors, with the long-ranged forces of the Born charges. A mode's diffusivity sums its couplings to the others by the heat flux, and we gave that sum's delta function a Gaussian's standard deviation of 0.37 meV, which is four spacings of the lower half of the modes. The modes have Bose–Einstein statistics, and the structure is frozen at every temperature. Anharmonicity, the long free paths of sound waves, any electrons' heat and a film's interfaces are left out.", "known_error": "It usually reads low, and it failed its check on changes. For about 35 chalcogenide glasses and films at room temperature, it gave a median of about 0.75 of the measured value, and 0.6 to 1.15 for eight in ten. Most bulk selenides read about 0.7, as did Ge₂Sb₂Te₅, the best-measured film, while one laboratory's films and two Te-rich glasses mostly read high. It followed the changes among bulk Ge–Ga–Se glasses, but among like tellurides it did worse than assuming none. Other temperatures are unchecked, and many such glasses soften or crystallise below 600 K.", "at_300_k_w_per_m_k": 0.147, "along_x_y_and_z_at_300_k_w_per_m_k": [0.168, 0.131, 0.142], "by_temperature_w_per_m_k": {"100 K": 0.135, "150 K": 0.142, "200 K": 0.145, "250 K": 0.147, "300 K": 0.147, "400 K": 0.148, "500 K": 0.149, "600 K": 0.149}}, "dielectric_response": {"method": "Perturbation theory in r²SCAN+rVV10 by our DFT code, on one shifted k-point, with the ions' part from the harmonic modes at Γ. One soft mode can dominate that part in a cell.", "known_error": "These weren't checked against measurements, and defect levels in a quenched cell's gap can inflate them. In 99 chalcogenide cells the electronic constant was a median 6% above that of a method in VASP, and the static one 9%. In this cell, the program warned that the k-points may be too few for this response.", "electronic_dielectric_constant": 13.6, "static_dielectric_constant": 20.0, "mean_born_charges_e": {"Ga": 2.31, "Ge": 1.55, "Te": -1.69}}, "run_times": ["r²SCAN+rVV10 relaxation, perturbation theory with a field and Allen–Feldman sums in our DFT code (100 atoms): 3,015 s on 16 vCPUs (AMD EPYC)."]}